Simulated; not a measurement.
{"formula": "KZnCrTe3", "space_group": "P2_1/m", "property": "electric field gradients and quadrupole couplings", "method": {"name": "r²SCAN+rVV10", "program": "dft", "known_error": "In our tests on 74 crystals, none a known magnet or with a U, 83 quadrupole couplings lay typically 10% from the measured ones, but small ones can be far off, and in four salts with nearly degenerate d orbitals Fe's Mössbauer splittings were mostly 1.6 to 3 times too large."}, "notes": ["The gradients are for atoms at rest. Vzz is the tensor's principal value of largest size. A coupling is the size of eQVzz/h, for the isotope's tabulated quadrupole moment Q (Stone, IAEA, INDC(NDS)-0833, 2021). A site's number counts its element's sites in the structure's order.", "Spin–orbit coupling is left out, which can move the gradients at and beside Te. In our tests it moved some heavy elements' by next to nothing, and Bi's in Bi₂Se₃ by over half.", "The gradients are those of the magnetic state, whose order, uneven filling of the orbitals or slight distortion can give a site a gradient or an asymmetry that the structure's symmetry forbids. Where it makes a site's atoms differ, the largest is given. An NQR line leaves out the hyperfine field of that order, which would split it.", "The remaining notes are on the crystal's structure and ground state.", "Without a U, the gap in r²SCAN+rVV10 of a compound with moments on an open d shell can be several times too narrow.", "With spin–orbit coupling a gap in r²SCAN+rVV10 is usually too narrow, so it needn't be nearer the real one than the gap without.", "r²SCAN+rVV10 can choose the wrong magnetic order, or give one to a crystal that really has none."], "caution": "Some of these results are doubtful; see the notes after them.", "structure": {"cell": {"a": 8.975, "b": 4.143, "c": 10.083, "beta": 109.26}, "sites": [["K", "2e", 0.2131, 0.25, 0.2483], ["Zn", "2e", 0.0775, 0.25, 0.6016], ["Cr", "2e", 0.6686, 0.25, 0.1431], ["Te", "2e", 0.1235, 0.25, 0.8679], ["Te", "2e", 0.5353, 0.25, 0.8587], ["Te", "2e", 0.7617, 0.25, 0.4496]], "relaxed_in": "r²SCAN+rVV10", "starting_structure": "a calculated one from the Alexandria database"}, "values": {"sites": {"K": {"Vzz_1e21_V_per_m2": -0.41, "asymmetry": 0.98, "isotope": "39K", "quadrupole_coupling_size_MHz": 0.603, "highest_NQR_line_MHz": 0.346}, "Zn": {"Vzz_1e21_V_per_m2": -2.47, "asymmetry": 0.04, "Vzz_axis": "at 16° to its shortest bond (to Te)", "isotope": "67Zn", "quadrupole_coupling_size_MHz": 7.28, "highest_NQR_line_MHz": 2.18}, "Cr": {"Vzz_1e21_V_per_m2": 1.33, "asymmetry": 0.51, "isotope": "53Cr", "quadrupole_coupling_size_MHz": 4.84, "highest_NQR_line_MHz": 2.52}, "Te1": {"Vzz_1e21_V_per_m2": 7.96, "asymmetry": 0.73}, "Te2": {"Vzz_1e21_V_per_m2": -8.81, "asymmetry": 0.46}, "Te3": {"Vzz_1e21_V_per_m2": 14.4, "asymmetry": 0.78}}}, "ground_state": {"method": "r²SCAN+rVV10", "program": "dft", "energy_above_hull_meV_per_atom": 25, "magnetic_order": "ferromagnetic", "kind_of_order_is_decided_in_this_method": false}, "notes_on_the_results": {"notes": ["Where the asymmetry is near 1, Vzz's sign and axis say little.", "The remaining notes are on the crystal's structure and ground state.", "The magnetic order is undecided, since the lowest states are too close to rank with confidence.", "The gap depends on the order: in r²SCAN+rVV10 and on the same k-points, another state, with opposed spins and no net moment, has a gap that is 0.11 eV wider."]}, "run_times": {"this_property": ["r²SCAN+rVV10 single point with electric field gradients (12 atoms, 120 k-points, spin-polarised): 44 s on 16 vCPUs (Intel Xeon)."]}}